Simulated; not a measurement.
{"subject": "Segregation of Cu in place of Ta to the (11-22) twin boundary of TaN (WC type)", "series": ["Guests in place of Ta at the (11-22) twin boundary of TaN (WC type), in which the guest changes", "Cu in place of Ta at the grain boundaries of TaN (WC type), in which the boundary changes"], "method": "Plane-wave PAW r²SCAN, at a cutoff of 510 eV, with no spin–orbit coupling, zero-point energy or entropy. The periodic cell has 208 sites and one guest for every 0.84 nm² of the boundary, 9.7 Å from its images. Its size is fixed, and its second boundary, whose atoms are held, is 14.3 Å away. The learned potential PET-MAD proposed forms at the boundary from 29 starts. r²SCAN relaxed 7 of those forms, mostly the likeliest to be lowest. The perfect crystal, in a cell of 128 sites, was searched likewise. Throughout, the perfect crystal included, the guest replaces one Ta atom. It may prefer another sort of site, which isn't compared here. A guest beside a vacancy wasn't tried, and a large one may lie lower there. Relaxations ran to 0.015 eV/Å, looser than the program's default, on 4 k-points with a Gaussian smearing of 0.25 eV. Each energy is a single point on 24 k-points, at a smearing of 0.15 eV, with a search for lower electronic states, extrapolated to no smearing. In those the program solves a few k-points and interpolates to the rest, which isn't its default, and the search's trials take a coarser mesh. The other cells' meshes are about as dense. The other methods are such single points on r²SCAN's lowest structures, scaled to their own volume of TaN: PBEsol (480 eV, lengths × 0.9954) and RPBE (480 eV, lengths × 1.0098). Neighbours are an element's atoms up to 1.25 times as far as its nearest. A segregation energy is a form's energy less that of the guest's lowest form in the perfect crystal, so a negative one means that the boundary binds it. Whether the guest would dissolve or precipitate isn't tested.", "known_errors": "In our tests on 6 cases in conducting compounds, twice the area moved the lowest segregation energy by 0.03 eV on average (3% of the mean size, and at most 0.05 eV), and the change in the work of separation by 0.02 eV on average (2% of the mean size, and at most 0.03 eV). Harder searches on other potentials found a form over 0.05 eV lower, in the bulk or at the boundary, in 1 of 20 random cases, and on the faces in 1 of 20. The wider cells were of NiAl, RuAl and TiN, the searches were in those, ZrN and TaN, and neither had a silicide or an antisite.", "lab_check": "Too few measurements could be compared to pass or fail our segregation energies in conducting compounds. Against the only one, a loosely measured free energy in NiAl, r²SCAN bound the guest too strongly, by 438% of the measured size.", "clean_boundary": {"method": "r²SCAN", "crystal": "WC type", "disorientation_deg": 103.69, "energy_J_m2": 2.874, "excess_volume_A": 0.91, "work_of_separation_J_m2": 3.83, "roomiest_hole_radius_A": 2.39, "roomiest_hole_radius_in_the_bulk_A": 1.84, "repeat_in_coincidence_cells": 1, "found_by": "A search of 1,150 trials on interatomic potentials, ranked by the learned PET-MAD, varied the grains' slide, the boundary's number of atoms and its repeat, at the crystal's composition. r²SCAN relaxed the lowest candidates, and this is the lowest of those that ended soundly, or the simplest that ties with it."}, "in_the_perfect_crystal": [{"form": "in place of Ta", "r²SCAN": {"site_without_the_guest": {"neighbours": "6 N at a mean 2.23 Å and 8 Ta at a mean 2.92 Å", "Voronoi_volume_A3": 10.8}, "guest_to_neighbours_A": {"N": [2.33, 2.33, 2.33, 2.33, 2.33, 2.33], "Ta": [2.81, 2.81, 2.91, 2.91, 2.91, 2.91, 2.91, 2.91]}, "guest_Voronoi_volume_A3": 11.8, "largest_move_of_the_host_A": 0.1, "guest_Bader_charge_e": 0.48, "guest_Hirshfeld_moment_muB": 0.0}, "PBEsol": {"guest_Hirshfeld_moment_muB": 0.0}, "RPBE": {"guest_Hirshfeld_moment_muB": 0.0}}], "at_the_boundary": [{"form": "off its site, 0.7 Å from the plane, with one Ta site (the roomiest) left empty 2.0 Å away", "such_places_per_nm2": 9.55, "r²SCAN": {"site_without_the_guest": {"neighbours": "5 N at a mean 2.23 Å and 7 Ta at a mean 3.00 Å", "Voronoi_volume_A3": 14.0}, "guest_off_that_site_A": 1.99, "guest_to_neighbours_A": {"N": [1.87, 2.11], "Ta": [2.48, 2.78, 2.78, 2.92]}, "guest_Voronoi_volume_A3": 17.2, "largest_move_of_the_host_A": 0.23, "guest_Bader_charge_e": -0.09, "guest_Hirshfeld_moment_muB": 0.0, "segregation_energy_eV": -2.21}, "PBEsol": {"guest_Hirshfeld_moment_muB": 0.0}, "RPBE": {"guest_Hirshfeld_moment_muB": 0.0}}, {"form": "off its site, 0.3 Å from the plane, with one Ta site left empty 2.1 Å away", "such_places_per_nm2": 9.55, "r²SCAN": {"site_without_the_guest": {"neighbours": "5 N at a mean 2.20 Å and 7 Ta at a mean 3.05 Å", "Voronoi_volume_A3": 13.3}, "guest_off_that_site_A": 2.11, "guest_to_neighbours_A": {"N": [1.86], "Ta": [2.44, 2.63, 2.72, 2.74]}, "guest_Voronoi_volume_A3": 16.7, "largest_move_of_the_host_A": 0.26, "guest_Bader_charge_e": -0.18, "guest_Hirshfeld_moment_muB": 0.0, "segregation_energy_eV": -2.2}}, {"form": "in place of Ta, 3.0 Å from the plane (the tightest site)", "such_places_per_nm2": 9.55, "r²SCAN": {"site_without_the_guest": {"neighbours": "6 N at a mean 2.20 Å and 8 Ta at a mean 2.92 Å", "Voronoi_volume_A3": 10.5}, "guest_to_neighbours_A": {"N": [2.23, 2.25, 2.29, 2.3, 2.32, 2.39], "Ta": [2.72, 2.78, 2.87, 2.88, 2.89, 2.95, 2.95, 2.97]}, "guest_Voronoi_volume_A3": 11.4, "largest_move_of_the_host_A": 0.16, "guest_Bader_charge_e": 0.52, "guest_Hirshfeld_moment_muB": 0.0, "segregation_energy_eV": -0.08}}], "lowest_form": {"segregation_energy_eV": {"r²SCAN": -2.21, "PBEsol": -2.03, "RPBE": -2.1}, "agreement": "The methods agree on the sign. In r²SCAN, PBEsol and RPBE the boundary binds the guest. They span 0.18 eV, or 8% of the largest."}, "cohesion": {"method": "The cell is parted at the weakest cut that was found for the clean boundary (others may be as weak) by 13 Å of vacuum, with a dipole correction, and relaxed. The change in the work of separation is the guest's energy on the faces less that in its lowest form at the boundary (Rice and Wang's measure), so a positive one strengthens it and a negative one embrittles it. This is ideal brittle parting, with no plasticity, and it matters only as far as the guest gathers there. r²SCAN relaxed 2 of the potential's forms on the faces.", "lab_check": "Too few measurements could be compared to pass or fail our changes to cohesion in conducting compounds. r²SCAN had the right sign for 0 of 2 guests that mechanical tests find to strengthen NiAl's boundaries, or for 2 of 2 with the guest left where the cut finds it. No other compound was checked.", "doubts": ["Some of these results are doubtful; see the notes after them."], "with_the_guest_in_its_lowest_form_on_or_just_under_either_face": {"form": "in place of Ta, 0.2 Å beneath the outermost plane of a face that ends in N and Ta", "r²SCAN": {"site_without_the_guest": {"neighbours": "3 N at a mean 2.12 Å"}, "guest_off_that_site_A": 0.33, "guest_to_neighbours_A": {"N": [2.05, 2.05, 2.27], "Ta": [2.63, 2.64, 2.85, 3.01]}, "largest_move_of_the_host_A": 0.38, "guest_Bader_charge_e": 0.42, "guest_Hirshfeld_moment_muB": 0.07, "change_in_work_function_eV": 0.18, "segregation_energy_eV": -3.15}, "PBEsol": {"guest_Hirshfeld_moment_muB": 0.0}, "RPBE": {"guest_Hirshfeld_moment_muB": 0.0}, "change_in_work_of_separation_eV_per_guest": {"r²SCAN": -0.94, "PBEsol": -0.92, "RPBE": -0.83}, "at_this_coverage": {"r²SCAN": {"J_m2": -0.18, "percent_of_the_clean_work": -4.7}}, "agreement": "The methods agree on the sign. In r²SCAN, PBEsol and RPBE it lowers the work of separation of the boundary. They span 0.11 eV, or 12% of the largest."}, "with_the_guest_left_where_that_cut_finds_it": {"form": "in the outermost plane of a face that ends in N and Ta, with one Ta site left empty 1.6 Å away", "r²SCAN": {"site_without_the_guest": {"neighbours": "5 N at a mean 2.23 Å and 6 Ta at a mean 2.91 Å", "Voronoi_volume_A3": 15.5}, "guest_off_that_site_A": 1.58, "guest_to_neighbours_A": {"N": [1.85, 1.86]}, "largest_move_of_the_host_A": 0.38, "guest_Bader_charge_e": 0.35, "guest_Hirshfeld_moment_muB": 0.04, "change_in_work_function_eV": 0.13, "segregation_energy_eV": -2.0}, "PBEsol": {"guest_Hirshfeld_moment_muB": 0.01}, "RPBE": {"guest_Hirshfeld_moment_muB": 0.02}, "change_in_work_of_separation_eV_per_guest": {"r²SCAN": 0.21, "PBEsol": 0.18, "RPBE": 0.22}, "at_this_coverage": {"r²SCAN": {"J_m2": 0.04, "percent_of_the_clean_work": 1.0}}, "agreement": "The methods agree on the sign. In r²SCAN, PBEsol and RPBE it raises the work of this parting, which isn't the easiest. They span 0.04 eV, or 18% of the largest."}, "notes_on_the_results": {"doubts": ["In r²SCAN, on the faces, the final single point has forces of up to 0.28 eV/Å, so the form may lie somewhat lower.", "In r²SCAN, on the faces, the cell without the guest is magnetic, which may be an artefact."]}}, "structure": {"about": "The lowest form at the boundary, relaxed in r²SCAN, in Å, from the guest outwards. The boundary is normal to z.", "cell": [[5.086, 8.233, 0.0], [-5.086, 8.233, 0.0], [0.0, 0.0, 28.573]], "atoms": "Cu 0.00 0.00 0.00; N 0.86 -0.64 -1.54; N -1.97 0.68 -0.30; Ta -1.67 0.63 1.71; Ta 0.82 -0.52 2.61; Ta 2.32 -1.51 -0.30; Ta -0.08 -2.61 -1.30; Ta -2.75 -1.46 -0.29; N -0.05 1.61 2.80; N 3.17 0.71 -0.38; N -1.79 -1.50 -2.33; N -2.53 -1.37 1.75; Ta 2.40 0.52 -2.36; Ta -0.08 -0.54 -3.38; N 2.62 -1.37 1.74; Ta 2.24 2.73 -0.29; Ta -2.65 0.55 -2.32; N -0.03 -2.52 2.80; N 0.78 1.47 -3.47; Ta -2.79 2.64 -0.34; Ta 3.50 0.59 1.65; N -1.85 -3.46 -0.36; N -1.91 2.61 -2.36; N 0.81 3.71 -1.41; N -2.48 2.77 1.71; N 2.58 2.76 1.73; Ta -1.56 -3.55 1.67; N 3.31 -1.53 -2.32; N 0.72 -2.63 -3.39; Ta -1.69 -1.53 3.72; N 2.52 0.53 3.68; N -2.57 0.55 3.73; Ta 0.82 3.61 2.66; N -4.32 -0.47 -1.44; N 3.25 2.59 -2.32; N 0.00 -0.53 4.73; N -1.81 0.46 -4.39; Ta -0.10 3.47 -3.29; Ta -1.69 2.60 3.73; N 0.75 -4.60 -1.43; Ta 2.43 -3.61 -2.36; Ta -2.64 -3.58 -2.35; Ta 0.83 1.51 4.73; Ta -4.27 -0.53 2.66; N -1.84 4.78 -0.36; Ta -1.56 4.71 1.67; Ta 3.39 -1.52 3.72; Ta 2.43 -1.61 -4.40; Ta -2.65 -1.59 -4.40; Ta 0.82 -4.65 2.65; Ta 0.84 -2.60 4.73; N 3.28 0.45 -4.40; N 0.73 -0.61 -5.44; Ta 2.42 2.50 -4.42; Ta -0.11 1.46 -5.43; Ta 3.39 2.59 3.71; Ta -2.66 2.52 -4.40; N 2.53 -3.57 3.69; N -2.55 -3.58 3.70; Ta -0.06 5.62 -1.27; Ta -0.11 -4.68 -3.37; N 0.01 3.58 4.75; N -1.81 -3.65 -4.41; Ta -1.70 0.47 5.78; Ta -0.12 -2.65 -5.43; N -0.03 5.71 2.82; N 0.73 3.52 -5.41; N 2.54 -1.58 5.78; N -2.54 -1.58 5.78; N 0.72 5.61 -3.36; N -1.80 4.56 -4.39; N 0.01 -4.65 4.73; Ta 3.38 0.47 5.78; N 2.54 2.53 5.77; N -2.55 2.54 5.78; Ta -0.12 -6.71 -1.27; Ta 0.85 -0.58 6.80; N -1.82 -1.64 -6.46; Ta 2.42 0.41 -6.46; N 0.00 1.48 6.80; N -4.36 -0.60 -5.42; Ta -2.67 0.41 -6.46; Ta -1.70 -3.64 5.77; N -1.82 2.47 -6.46; N -0.03 -6.64 2.81; N 0.73 -4.71 -5.43; N 0.00 -2.63 6.80; Ta 0.84 5.63 4.75; N 3.28 -1.65 -6.45; Ta -0.13 -0.63 -7.49; N 0.71 -6.74 -3.36; Ta -1.70 4.59 5.78; N 3.27 2.47 -6.46; N 0.72 1.42 -7.49; Ta 0.85 3.54 6.80; Ta -0.12 5.56 -5.41; Ta 2.42 -3.71 -6.45; Ta -2.66 -3.70 -6.45; N 0.72 -2.70 -7.49; Ta -4.24 -0.58 6.80; Ta -1.69 -1.63 7.83; N 2.55 0.43 7.83; N -2.54 0.43 7.84; Ta -0.13 3.48 -7.48; Ta 0.83 -6.72 4.74; Ta 0.85 -4.69 6.80; Ta -0.10 7.67 -3.36; Ta -1.69 2.49 7.83; Ta -0.12 -6.78 -5.43; Ta 3.39 -1.63 7.83; N -1.83 0.37 -8.51; N 0.00 5.60 6.81; Ta -0.13 -4.75 -7.49; N 0.01 -0.62 8.86; Ta 3.40 2.49 7.83; Ta 2.42 -1.68 -8.51; Ta 0.86 1.44 8.86; N -2.54 -3.69 7.83; N 2.55 -3.69 7.83; N 0.00 7.70 4.74; Ta -2.67 -1.68 -8.51; N 3.26 0.37 -8.51; Ta 2.42 2.43 -8.51; Ta -2.67 2.43 -8.51; Ta 0.86 -2.68 8.86; N 0.72 5.54 -7.48; N -1.83 -3.74 -8.51; N 0.01 3.50 8.86; N 0.00 -6.75 6.80; N 0.70 -0.67 -9.55; Ta -0.13 1.40 -9.55; N -1.82 4.49 -8.51; Ta -0.13 -2.72 -9.55; Ta -1.69 0.39 9.89; N 0.01 -4.74 8.86; N 0.72 -6.81 -7.49; N 0.70 3.45 -9.55; N -2.53 -1.68 9.89; N 2.56 -1.67 9.89; Ta 3.40 0.39 9.89; Ta 0.86 5.56 8.86; N -2.53 2.44 9.89; N 2.56 2.44 9.89; N -4.39 -0.67 -9.55; Ta -0.12 7.60 -7.48; Ta -1.69 -3.73 9.89; N 0.70 -4.79 -9.55; Ta 2.40 0.32 -10.57; N -1.83 -1.75 -10.60; Ta -2.69 0.32 -10.57; Ta 0.86 -0.66 10.92; Ta -1.69 4.50 9.89; N -1.83 2.37 -10.60; N 0.03 1.40 10.93; Ta -0.13 5.51 -9.54; Ta 0.86 -6.79 8.86; N 3.26 -1.75 -10.60; N 0.03 -2.72 10.93; N 3.25 2.37 -10.60; Ta 2.40 -3.80 -10.57; Ta 0.86 3.46 10.92; Ta -2.69 -3.80 -10.57; N 0.73 1.32 -11.48; Ta -0.13 -0.68 -11.63; N 0.01 7.61 8.86; Ta -4.23 -0.66 10.92; Ta -0.13 -6.84 -9.55; N 0.73 -2.80 -11.48; Ta 0.86 -4.77 10.92; Ta -0.13 3.44 -11.63; Ta -1.67 -1.73 11.95; N 0.03 5.51 10.93; N -2.52 0.32 11.97; N 2.56 0.32 11.97; Ta -1.67 2.38 11.95; Ta 3.42 -1.73 11.95; Ta -0.13 -4.79 -11.63; Ta 3.42 2.38 11.95; N -1.89 0.15 -12.56; N 0.73 5.43 -11.48; N -2.52 -3.80 11.97; N 2.56 -3.80 11.97; N 0.00 -0.74 12.85; N 0.03 -6.84 10.93; Ta 2.26 -1.79 -12.62; N 3.20 0.15 -12.56; Ta 2.26 2.33 -12.62; Ta -2.83 -1.79 -12.62; Ta 0.85 1.38 13.01; Ta -2.83 2.33 -12.62; N 0.00 3.38 12.85; N -1.89 -3.96 -12.56; Ta 0.85 -2.74 13.01; N -1.89 4.27 -12.56; N 0.73 -6.92 -11.48; N 0.00 -4.85 12.85; Ta -4.23 1.38 13.01; Ta -0.13 7.55 -11.63; Ta -1.53 0.27 14.00; Ta 0.85 5.50 13.01; N -2.47 -1.91 13.93; N 2.62 -1.91 13.93; N -2.47 2.21 13.93; N 2.62 2.21 13.93; Ta 3.55 0.27 14.00; Ta -1.53 -3.85 14.00; Ta -1.53 4.39 14.00; N 0.00 7.49 12.85"}, "run_times": ["relaxations with the learned potential PET-MAD, which propose the guest's sites, 3 runs (128 to 208 atoms): 76 to 163 s each on 16 vCPUs (AMD EPYC, Intel Xeon).", "r²SCAN relaxation, 2 runs (128 atoms): 194 to 375 s each on 8 vCPUs (AMD EPYC).", "r²SCAN single point, with a search for lower electronic states, in the DFT code (128 atoms): 44 s on one H200.", "r²SCAN single point, with a search for lower electronic states, in the DFT code (128 atoms): 759 s on 16 vCPUs (AMD EPYC).", "PBEsol stresses of the perfect crystal, for its lattice, in the DFT code (2 atoms): 7 s on 16 vCPUs (AMD EPYC).", "PBEsol single point, with a search for lower electronic states, in the DFT code (128 atoms): 395 s on 16 vCPUs (Intel Xeon).", "PBEsol single point, with a search for lower electronic states, in the DFT code (128 atoms): 30 s on one H200.", "RPBE stresses of the perfect crystal, for its lattice, in the DFT code (2 atoms): 10 s on 16 vCPUs (AMD EPYC).", "RPBE single point, with a search for lower electronic states, in the DFT code (128 atoms): 501 s on 16 vCPUs (Intel Xeon).", "RPBE single point, with a search for lower electronic states, in the DFT code (128 atoms): 25 s on one H200.", "r²SCAN relaxation, in which at least one calculation stopped for want of memory, 9 runs: 297 to 806 s each on 8 vCPUs (AMD EPYC, Intel Xeon, Intel Xeon 6975P-C).", "r²SCAN relaxation, 7 runs (208 atoms): 459 to 1,549 s each on 16 vCPUs (AMD EPYC, Intel Xeon, Intel Xeon 6975P-C).", "r²SCAN relaxation, 7 runs (208 atoms): 19 to 117 s each on one H100.", "r²SCAN single point, with a search for lower electronic states, in the DFT code, in which at least one calculation stopped for want of memory (208 atoms): 21,180 s on 16 vCPUs (AMD EPYC).", "r²SCAN single point, with a search for lower electronic states, in the DFT code, 8 runs (208 atoms): 240 to 510 s each on one H100.", "PBEsol single point, with a search for lower electronic states, in the DFT code, 5 runs (208 atoms): 36 to 111 s each on one H100.", "RPBE single point, with a search for lower electronic states, in the DFT code, 5 runs (208 atoms): 37 to 160 s each on one H100."]}